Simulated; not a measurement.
{"material": "amorphous Ti₇₄Ta₁₉Ba₇ oxide", "nominal_atomic_percent": {"Ba": 2.31, "O": 66.94, "Ta": 6.28, "Ti": 24.46}, "how_its_cells_were_made": "The learned potential PET-MAD-S 1.6 cooled 6 melts of about 98 atoms (starting temperature 3000 to 3400 K) at 67 to 76 K/ps, with its pressure corrected to DFT's, to 45% of their starting temperature, and then to 300 K in a few ps. VASP, in r²SCAN+rVV10 without spin, then relaxed each glass's atoms and volume at 0 K. Springs kept the hot anions from pairing. So fast a quench leaves more disorder than a real glass has, and the composition may really crystallise or unmix.", "cell": "Number 2 of 6. One cell's values scatter about the glass's.", "atoms_in_the_cell": {"Ba": 3, "O": 66, "Ta": 6, "Ti": 24}, "structure": {"method": "A learned potential's quench, last relaxed in r²SCAN+rVV10 by our DFT code.", "cubic_cell_side_angstrom": 10.804, "positions_angstrom": {"Ba": [[5.56, 6.01, 8.88], [6.67, 6.02, 3.7], [2.57, 4.89, 1.13]], "O": [[4.63, 6.82, 5.3], [6.87, 1.51, 7.09], [9.32, 0.8, 9.67], [3.72, 1.61, 2.99], [9.72, 8.92, 7.17], [2.37, 4.03, 3.58], [6.43, 8.28, 2.19], [8.85, 2.04, 3.82], [8.61, 7.39, 5.39], [8.68, 4.34, 2.06], [9.24, 6.1, 0.07], [3.88, 7.08, 2.52], [10.04, 5.0, 5.31], [10.48, 8.62, 9.81], [7.36, 10.71, 1.22], [4.56, 10.61, 6.45], [7.0, 1.92, 10.18], [8.86, 0.16, 5.9], [1.8, 6.52, 4.38], [3.87, 2.77, 5.36], [3.1, 2.0, 0.51], [2.72, 1.98, 7.49], [10.65, 9.34, 4.78], [7.03, 7.96, 8.11], [4.45, 9.3, 3.76], [0.56, 7.11, 1.32], [2.04, 0.63, 5.39], [7.9, 10.25, 8.31], [6.68, 2.4, 2.02], [6.66, 4.63, 10.78], [5.78, 10.26, 9.5], [3.19, 5.52, 7.58], [8.03, 8.82, 10.54], [6.75, 9.36, 5.8], [1.03, 0.25, 0.45], [5.35, 3.88, 7.3], [9.14, 6.57, 8.41], [0.98, 2.5, 9.57], [8.2, 9.93, 3.5], [9.94, 9.54, 1.53], [2.28, 8.95, 5.25], [7.56, 5.13, 6.63], [3.54, 3.62, 9.13], [9.14, 1.76, 1.44], [0.5, 2.88, 1.43], [1.41, 0.92, 3.03], [0.71, 6.94, 6.91], [10.68, 1.54, 7.24], [1.61, 4.11, 6.36], [6.2, 0.88, 3.97], [4.86, 4.27, 2.55], [1.56, 9.78, 7.62], [9.35, 3.49, 10.23], [4.44, 8.57, 8.17], [10.41, 4.55, 7.72], [2.29, 8.71, 10.36], [0.95, 5.51, 9.61], [4.81, 7.91, 0.04], [6.47, 3.49, 4.6], [8.78, 2.88, 6.65], [1.88, 9.33, 2.44], [4.05, 10.22, 1.0], [0.12, 4.95, 2.81], [3.28, 0.25, 9.07], [0.4, 2.84, 4.54], [8.75, 7.3, 2.51]], "Ta": [[6.88, 3.26, 6.38], [0.65, 8.84, 0.6], [3.98, 9.35, 9.81], [10.57, 1.72, 0.0], [3.38, 7.59, 4.31], [2.39, 2.26, 4.26]], "Ti": [[2.74, 2.07, 9.47], [7.43, 0.21, 10.16], [2.69, 0.61, 1.55], [8.18, 8.97, 1.59], [9.94, 3.1, 2.71], [4.76, 8.55, 1.78], [9.95, 5.11, 9.53], [8.88, 8.44, 8.87], [8.8, 1.01, 7.41], [7.62, 3.35, 0.49], [1.39, 5.52, 7.79], [0.94, 4.95, 4.44], [1.34, 10.08, 3.99], [10.62, 3.1, 6.42], [0.61, 8.74, 6.54], [6.18, 9.44, 7.74], [7.8, 0.99, 2.82], [8.69, 9.29, 5.15], [2.84, 0.17, 7.07], [3.53, 3.68, 7.13], [9.77, 6.08, 1.77], [9.11, 6.05, 6.53], [5.32, 2.79, 3.22], [5.49, 10.32, 4.89]]}}, "density": {"method": "The volume that VASP's r²SCAN+rVV10 gave after the learned potential's quench.", "known_error": "It was 4% from the measured density (root mean square) in 45 oxide glasses and dense films.", "g_per_cm3": 4.87}, "thermal_conductivity": {"method": "Calculated by the harmonic theory of Allen and Feldman, in r²SCAN+rVV10 without spin, by our plane-wave PAW DFT code. That relaxed the cell's atoms again at its volume, to 0.003 eV/Å, and found its force constants by perturbation theory, at 500 eV and Γ. They were interpolated to 4×4×4 wavevectors, with the long-ranged forces of the Born charges. A mode's diffusivity sums its couplings to the others by the heat flux, and we gave that sum's delta function a Gaussian's standard deviation of 1.2 meV, which is four spacings of the lower half of the modes. The modes have Bose–Einstein statistics, and the structure is frozen at every temperature. Anharmonicity, the long free paths of sound waves, any electrons' heat and a film's interfaces are left out.", "known_error": "It usually reads low, and it failed its check on films. For about 55 bulk oxide glasses at room temperature, it gave a median 0.8 of the measured value, and 0.65 to 1.1 for eight in ten. About a quarter of those were measured as diffusivities, which we multiplied by our own heat capacities. For 19 oxide and nitride films the median was 0.8 too, but that range was 0.5 to 1.6, and it predicted the changes between one laboratory's films no better than assuming none. In–Zn and In–Ga–Zn oxides read 0.45 to 0.75, and no oxide of Hf or Zr could be checked. Other temperatures are nearly unchecked, and the cold values can be much lower still, as Si₃N₄'s was at 100 K.", "at_300_k_w_per_m_k": 0.854, "along_x_y_and_z_at_300_k_w_per_m_k": [0.89, 0.806, 0.865], "by_temperature_w_per_m_k": {"100 K": 0.405, "150 K": 0.575, "200 K": 0.699, "250 K": 0.789, "300 K": 0.854, "400 K": 0.937, "500 K": 0.985, "600 K": 1.01}}, "dielectric_response": {"method": "Perturbation theory in r²SCAN+rVV10 by our DFT code, on a shifted 2×2×2 mesh, with the ions' part from the harmonic modes at Γ. One soft mode can dominate that part in a cell.", "known_error": "These weren't themselves checked against measurements. In 356 oxide cells both constants were a median 2% above those of a method in VASP, whose static constant erred by about 25% against measured oxides. That one was 1.6 to 1.8 times too high for five of nine films with much La or Zr, and only 0.4 to 0.6 of the four highest measured constants, those of Nb₂O₅, SrTa₂O₆, LaLuO₃ and a bismuth borate.", "electronic_dielectric_constant": 4.76, "static_dielectric_constant": 22.5, "mean_born_charges_e": {"Ba": 3.05, "O": -2.49, "Ta": 6.14, "Ti": 4.92}}, "run_times": ["r²SCAN+rVV10 relaxation, perturbation theory with a field and Allen–Feldman sums in our DFT code (99 atoms): 549 s on 16 vCPUs (AMD EPYC)."]}